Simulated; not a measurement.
{"formula": "Sc2In4O9", "space_group": "P-3c1", "property": "point defect", "of": {"defect": "interstitial In"}, "method": {"name": "HSE06 supercell at one k-point, with the atoms held where r²SCAN left them after a search in PBEsol, and corrected for its size", "program": "VASP 6.6.1, with our DFT code for the band gap and the permittivities, and pydefect 0.10.1 for the correction", "known_error": "This sort of defect wasn't checked systematically, but donors' levels deeper than 0.1 eV were 0.3 eV from measured ones on average, and anion vacancies' 0.5 eV."}, "notes": ["Charges from +3 to +1 were calculated, in a supercell of 120 atoms whose images lie 10.9 Å apart. There, at one mean-value k-point, away from Γ, VASP relaxed eight defect structures with PBEsol, and then, with r²SCAN, the best at each charge that the defect held. A relaxation stops, often at its first step in the second functional, once it is predicted to gain under 4 meV more in the first or 8 meV in the second, and that gain is counted. One that runs out of steps may have up to 50 meV left. The size correction (after Kumagai and Oba) uses a static permittivity of 13.3 to 15.8 by axis.", "Each charge's spin was chosen at a k-point that splits degenerate levels, and in PBEsol unless another came close there, so a higher one may be the true one. Only its likeliest places were calculated, so a lower one may have been missed. Only the nearest neighbours are listed, so longer bonds may be left out.", "The remaining notes are on the crystal's structure and ground state.", "The gap in r²SCAN is typically 20 to 30% too narrow, by our tests."], "caution": "Some of these results are doubtful; see the notes after them.", "values": {"host_band_gap_eV": 4.01, "stable_charges": null, "transition_levels": [{"charges": "+3/+2", "above_valence_band_eV": null, "below_conduction_band_eV": null}, {"charges": "+2/+1", "above_valence_band_eV": null, "below_conduction_band_eV": null}, {"charges": "+1/0", "above_valence_band_eV": null, "below_conduction_band_eV": null}]}, "structure": {"cell": {"a": 5.441, "c": 14.524}, "sites": [["Sc", "4c", 0, 0, 0.1448], ["In", "4d", "1/3", "2/3", 0.0233], ["In", "4d", "1/3", "2/3", 0.3096], ["O", "6f", 0.2903, 0, 0.25], ["O", "12g", 0.0359, 0.3604, 0.9161]], "relaxed_in": "r²SCAN", "starting_structure": "a calculated one from the Alexandria database"}, "ground_state": {"method": "r²SCAN", "program": "our DFT code", "energy_above_hull_meV_per_atom": 41, "magnetic_order": "none"}, "notes_on_the_results": {"notes": ["VASP then ran HSE06 on two of the defect's structures and on the perfect cell, with the atoms held. Those are the states that were stable in r²SCAN or might become so, and the hybrid hasn't tested any other charge. The valence-band top is the perfect cell's highest level, moved by r²SCAN's step from its k-point to the true top, and the gap of 4.0 eV is HSE06's by our DFT code.", "A carrier is widely spread in the hybrid. In so small a cell its exchange with itself and the size correction then make its level too deep, so that isn't settled.", "As the Fermi level rises through the gap, the defect's charge seems to go from +3 to +2, then +1, then 0. (+3/+2) isn't settled, and came out 3.73 eV above the valence-band top and 0.28 eV below the conduction-band bottom. (+2/+1) isn't settled: at a charge of +1, a further electron may well be held like the one before it, but this method can't show by how much. (+1/0) isn't settled: at a charge of +1, a further electron may well be held like the one before it, but this method can't show by how much. It isn't known whether the defect can turn negative.", "Counting from the valence-band top, the study from r²SCAN's energies, in the same gap, has (+3/+2) not settled; (+2/+1) not settled; (+1/0) not settled. Not all of that study's levels are settled.", "At a charge of +3, it has 6 O at 2.14 Å. At a charge of +2, with one unpaired electron, it has 6 O at 2.16 Å and 2 Sc at 2.64 Å.", "At a charge of +2 a carrier has a wide orbital, which in so small a cell gains up to 0.09 eV too much by exchange with itself, so it may be bound that much less. At a charge of +2 the structure wasn't relaxed in the hybrid, and may spread the electron too far in so polar a crystal, so its level may be deeper.", "HSE06 often makes so wide a gap too narrow, by a few tenths of an eV or, in the widest, by over 2 eV, so levels may lie further from one edge or both than is given, and one just inside the true gap may be missed."]}, "run_times": {"this_property": ["Our DFT code, r²SCAN single point (30 atoms, 36 k-points): 14 s on 4 vCPUs (Intel Xeon).", "Our DFT code, HSE06 single point with band energies (30 atoms, 36 k-points, bands at 2 k-points): 3.5 min on 16 vCPUs (Intel Xeon).", "Our DFT code, r²SCAN single point with band energies (30 atoms, 54 k-points, bands at 4 k-points): 11 s on 4 vCPUs (Intel Xeon 6975P-C).", "Our DFT code, r²SCAN DFPT Γ-point phonons, permittivity and Born charges with their ground state (30 atoms, 36 k-points, further k-points of its own for the field's response): 2.0 min on 16 vCPUs (Intel Xeon).", "pydefect, finite-size charge corrections, 17 runs: 2 to 4 s each on 4 vCPUs (AMD EPYC), summing to 45 s.", "Its runs, timed or not, include those on the perfect crystal, and the semilocal search for the defect's structures."]}}